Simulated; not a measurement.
{"formula": "La6Ru3Te", "space_group": "P2_1/m", "property": "plasma frequency and Fermi velocity", "method": {"name": "r²SCAN", "program": "The DFT code and BoltzTraP2 26.3.1", "known_error": "In our tests on 28 metals, its plasma frequencies missed the measured ones by 13% in the median and were mostly too high, most of all in the magnets Fe and FeSn, at 1.7 and 2.6 times the measured."}, "notes": ["BoltzTraP2 interpolated the bands from 712 irreducible k-points. The sums over the Fermi surface are at 300 K, without spin–orbit coupling. The plasma frequency is Drude's, unscreened. All electrons are taken to have one mean free path λ, which isn't calculated. Correlations that make electrons heavier are left out."], "values": {"plasma_frequency_eV": 1.82, "rms_fermi_velocity_1e5_m_per_s": 2.85, "resistivity_times_mean_free_path_1e-16_ohm_m2": 45.0, "lowest_plasma_frequency_eV": 1.42, "highest_plasma_frequency_eV": 2.25, "resistivity_times_mean_free_path_along_best_axis_1e-16_ohm_m2": 31.6, "resistivity_times_mean_free_path_along_worst_axis_1e-16_ohm_m2": 62.1}, "structure": {"cell": {"a": 12.194, "b": 4.318, "c": 12.003, "beta": 108.47}, "sites": [["La", "2e", 0.0422, 0.25, 0.4046], ["La", "2e", 0.1049, 0.25, 0.9492], ["La", "2e", 0.3539, 0.25, 0.5639], ["La", "2e", 0.5666, 0.25, 0.9107], ["La", "2e", 0.7502, 0.25, 0.2257], ["La", "2e", 0.8031, 0.25, 0.7361], ["Ru", "2e", 0.0152, 0.25, 0.1705], ["Ru", "2e", 0.3474, 0.25, 0.8881], ["Ru", "2e", 0.8126, 0.25, 0.4943], ["Te", "2e", 0.424, 0.25, 0.3126]], "relaxed_in": "r²SCAN", "starting_structure": "a calculated one from the Alexandria database"}, "ground_state": {"method": "r²SCAN", "program": "dft", "energy_above_hull_meV_per_atom": 31, "magnetic_order": "none"}, "notes_on_the_results": {"notes": ["The plasma frequency is 2.25 eV along b, 1.69 along [10−1] and 1.42 along [101], with a root mean square of 1.82. On their own k-mesh, these sums have 0.47 states per eV and atom at the Fermi level.", "The resistivity times λ is 31.6 × 10⁻¹⁶ Ω m² along b, 52.7 at 2° from [10−1] and 62.1 at 3° from [101], with a harmonic mean of 45.0."]}, "run_times": {"this_property": ["r²SCAN single point with band energies, 7 runs (20 atoms, 84 k-points): from 29 s (bands at 39 k-points) to 2.3 min (bands at 712 k-points) on 16 vCPUs (AMD EPYC), summing to 9.0 min.", "BoltzTraP2, band interpolation and Boltzmann transport, 4 runs (20 atoms, 9 bands): from 3 s (39 irreducible k-points) to 4 s (712 irreducible k-points) on 4 vCPUs (AMD EPYC), summing to 15 s.", "Together these used 2.4 vCPU-hours."]}}